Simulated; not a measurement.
{"material": "amorphous Ti₀.₉Al₀.₁O₁.₆₇N₀.₁₉ on GaN", "family": "amorphous insulators on GaN and silicon carbide", "design": {"channel": "GaN", "host": "Ti", "guest": "Al", "share": 0.1, "nitrogen": 0.1}, "what": "one periodic stack of amorphous Ti₀.₉Al₀.₁O₁.₆₇N₀.₁₉ and GaN(0001), with two interfaces", "formula": "Al4Ga120Ti36H18N128O75", "method": "Quenched from the melt with the learned potential PET-MAD, and partly relaxed in r²SCAN with the channel's inner planes held. The barriers use this stack's line-up, HSE06 edges for the channel, and dielectric-dependent PBE0 edges for the vibrating glass. The channel is two mirrored halves, whose backs are capped with hydrogen and face each other across a gap.", "check_against_measurements": {"summary": "Barriers for holes were compared with 18 photoemission values from three groups, mostly of simple oxides on GaN. A change of insulator within one group's values was 0.63 eV off, against 1.03 eV for predicting no change, but among the metal oxides alone it was hardly better than predicting no change. Barriers for electrons failed the same check (1.6 eV off, no better than no change), and oxynitrides, the interface's own dipole and the other properties are unchecked.", "properties": {"barrier for holes": {"bar": "missed, with an error in a change of 0.63 eV, where 0.5 was allowed and predicting no change gives 1.03", "least_change_taken_as_resolved": "0.65 eV"}}, "failed": {"barrier for electrons": "an error in a change of 1.63 eV, against a bar of 0.50 and 1.60 for predicting no change"}}, "known_limit": "Against 12 measured cases on GaN and SiC, ten of this method's conduction edges were within about 0.8 eV, as often high as low. MgO's was about 3 eV too low, and that of an oxide of Al and Ti 1.5 eV too high. So a change in the barrier for electrons between insulators was no better than predicting none.", "caveats": ["By our own rule, a cell is partly crystallised if its cations' strongest Bragg peak is over half a perfect crystal's. Glassy ones have 0.15 to 0.4 of it, and some lie between.", "The hybrid's gaps of these glasses can miss those of real films by about 2 eV either way. Silica's is 9.9 eV against a measured 8.9 (Afanas'ev and Stesmans, 2000), and MgO's barriers on GaN are 2.3 eV for holes and 0.1 for electrons, against a measured 1.2 and 2.8 (Supardan and colleagues, 2019)."], "why_null": "On GaN, this method put the conduction edge about 3 eV too low for MgO, and 1.5 eV too high for an oxide of Al and Ti, so it gives no barrier for electrons for insulators like those.", "against_photoemission": "This very pair wasn't compared. In the check's TiO₂ on GaN, the insulator's conduction edge over the channel's valence edge is 0.53 eV above one group's measured value, and the barrier for holes is 0.34 eV above one group's measured value. Nitrogen moves the valence edge, and this design may miss by another amount.", "quench_ps": 13.8, "partly_crystallised": false, "strongest_bragg_peak_of_the_cations": 0.219, "barriers_ev": {"electrons": null, "holes": 0.408}, "r2scan_gap_at_one_k_point_ev": 2.228, "largest_force_left_ev_angstrom": 0.051, "structure_from_learned_potential": {"lattice_angstrom": [[9.567, 5.524, 0.0], [-9.567, 5.524, 0.0], [0.0, 0.0, 45.818]], "sites_fractional": [["Ga", 0.0002, 0.4986, 0.6122], ["Ga", 0.168, 0.8343, 0.6138], ["Ga", 0.9918, 0.997, 0.6118], ["Ga", 0.1624, 0.3313, 0.6126], ["Ga", 0.3328, 0.6705, 0.6115], ["Ga", 0.3262, 0.163, 0.6116], ["Ga", 0.501, 0.5008, 0.6128], ["Ga", 0.6592, 0.8317, 0.6106], ["Ga", 0.4991, 0.0026, 0.6106], ["Ga", 0.6652, 0.3366, 0.6136], ["Ga", 0.8332, 0.6711, 0.6154], ["Ga", 0.8286, 0.1688, 0.6101], ["N", 0.164, 0.6662, 0.5985], ["N", 0.3301, 0.0001, 0.5979], ["N", 0.1594, 0.1648, 0.598], ["N", 0.3313, 0.4991, 0.5996], ["N", 0.4968, 0.8351, 0.5966], ["N", 0.4957, 0.3316, 0.5996], ["N", 0.6666, 0.6662, 0.5981], ["N", 0.828, 0.0, 0.5981], ["N", 0.6616, 0.1708, 0.5973], ["N", 0.8341, 0.5041, 0.5999], ["N", 0.0005, 0.834, 0.5997], ["N", 0.9997, 0.3332, 0.5974], ["Ga", 0.1662, 0.6668, 0.5559], ["Ga", 0.3325, 0.9996, 0.5556], ["Ga", 0.1655, 0.1665, 0.5556], ["Ga", 0.3332, 0.4998, 0.5562], ["Ga", 0.4997, 0.8336, 0.5549], ["Ga", 0.4999, 0.3331, 0.5562], ["Ga", 0.6672, 0.6663, 0.5558], ["Ga", 0.8328, 1.0, 0.5554], ["Ga", 0.6656, 0.1675, 0.5552], ["Ga", 0.8335, 0.501, 0.5566], ["Ga", 0.0001, 0.8328, 0.5565], ["Ga", 0.0006, 0.3337, 0.5553], ["N", 0.0, 0.5, 0.5417], ["N", 0.1667, 0.8333, 0.5417], ["N", 0.0, 0.0, 0.5417], ["N", 0.1667, 0.3333, 0.5417], ["N", 0.3333, 0.6667, 0.5417], ["N", 0.3333, 0.1667, 0.5417], ["N", 0.5, 0.5, 0.5417], ["N", 0.6667, 0.8333, 0.5417], ["N", 0.5, 0.0, 0.5417], ["N", 0.6667, 0.3333, 0.5417], ["N", 0.8333, 0.6667, 0.5417], ["N", 0.8333, 0.1667, 0.5417], ["Ga", 0.0, 0.5, 0.499], ["Ga", 0.1667, 0.8333, 0.499], ["Ga", 0.0, 0.0, 0.499], ["Ga", 0.1667, 0.3333, 0.499], ["Ga", 0.3333, 0.6667, 0.499], ["Ga", 0.3333, 0.1667, 0.499], ["Ga", 0.5, 0.5, 0.499], ["Ga", 0.6667, 0.8333, 0.499], ["Ga", 0.5, 0.0, 0.499], ["Ga", 0.6667, 0.3333, 0.499], ["Ga", 0.8333, 0.6667, 0.499], ["Ga", 0.8333, 0.1667, 0.499], ["N", 0.1667, 0.6667, 0.485], ["N", 0.3333, 1.0, 0.485], ["N", 0.1667, 0.1667, 0.485], ["N", 0.3333, 0.5, 0.485], ["N", 0.5, 0.8333, 0.485], ["N", 0.5, 0.3333, 0.485], ["N", 0.6667, 0.6667, 0.485], ["N", 0.8333, 1.0, 0.485], ["N", 0.6667, 0.1667, 0.485], ["N", 0.8333, 0.5, 0.485], ["N", 0.0, 0.8333, 0.485], ["N", 1.0, 0.3333, 0.485], ["Ga", 0.1667, 0.6667, 0.4423], ["Ga", 0.3333, 1.0, 0.4423], ["Ga", 0.1667, 0.1667, 0.4423], ["Ga", 0.3333, 0.5, 0.4423], ["Ga", 0.5, 0.8333, 0.4423], ["Ga", 0.5, 0.3333, 0.4423], ["Ga", 0.6667, 0.6667, 0.4423], ["Ga", 0.8333, 1.0, 0.4423], ["Ga", 0.6667, 0.1667, 0.4423], ["Ga", 0.8333, 0.5, 0.4423], ["Ga", 0.0, 0.8333, 0.4423], ["Ga", 1.0, 0.3333, 0.4423], ["N", 0.0, 0.5, 0.4283], ["N", 0.1667, 0.8333, 0.4283], ["N", 0.0, 0.0, 0.4283], ["N", 0.1667, 0.3333, 0.4283], ["N", 0.3333, 0.6667, 0.4283], ["N", 0.3333, 0.1667, 0.4283], ["N", 0.5, 0.5, 0.4283], ["N", 0.6667, 0.8333, 0.4283], ["N", 0.5, 0.0, 0.4283], ["N", 0.6667, 0.3333, 0.4283], ["N", 0.8333, 0.6667, 0.4283], ["N", 0.8333, 0.1667, 0.4283], ["Ga", 0.0, 0.5, 0.3856], ["Ga", 0.1667, 0.8333, 0.3856], ["Ga", 0.0, 0.0, 0.3856], ["Ga", 0.1667, 0.3333, 0.3856], ["Ga", 0.3333, 0.6667, 0.3856], ["Ga", 0.3333, 0.1667, 0.3856], ["Ga", 0.5, 0.5, 0.3856], ["Ga", 0.6667, 0.8333, 0.3856], ["Ga", 0.5, 0.0, 0.3856], ["Ga", 0.6667, 0.3333, 0.3856], ["Ga", 0.8333, 0.6667, 0.3856], ["Ga", 0.8333, 0.1667, 0.3856], ["N", 0.1667, 0.6667, 0.3717], ["N", 0.3333, 1.0, 0.3717], ["N", 0.1667, 0.1667, 0.3717], ["N", 0.3333, 0.5, 0.3717], ["N", 0.5, 0.8333, 0.3717], ["N", 0.5, 0.3333, 0.3717], ["N", 0.6667, 0.6667, 0.3717], ["N", 0.8333, 1.0, 0.3717], ["N", 0.6667, 0.1667, 0.3717], ["N", 0.8333, 0.5, 0.3717], ["N", 0.0, 0.8333, 0.3717], ["N", 1.0, 0.3333, 0.3717], ["H", 0.3333, 1.0, 0.3494], ["H", 0.1667, 0.1667, 0.3494], ["H", 0.3333, 0.5, 0.3494], ["H", 0.5, 0.8333, 0.3494], ["H", 0.6667, 0.6667, 0.3494], ["H", 0.6667, 0.1667, 0.3494], ["H", 0.8333, 0.5, 0.3494], ["H", 0.0, 0.8333, 0.3494], ["H", 1.0, 0.3333, 0.3494], ["Ga", 0.9984, 0.5056, 0.9997], ["Ga", 0.1691, 0.8348, 0.9988], ["Ga", 0.9991, 0.9969, 0.0025], ["Ga", 0.1621, 0.3288, 0.9998], ["Ga", 0.329, 0.6614, 0.9986], ["Ga", 0.3314, 0.164, 0.0001], ["Ga", 0.5002, 0.5047, 0.9986], ["Ga", 0.6715, 0.8337, 0.001], ["Ga", 0.4947, 0.0031, 0.9994], ["Ga", 0.6658, 0.332, 0.9979], ["Ga", 0.8301, 0.6654, 0.0014], ["Ga", 0.8279, 0.1651, 0.0011], ["N", 0.167, 0.6683, 0.0136], ["N", 0.3296, 0.9992, 0.0151], ["N", 0.1654, 0.1653, 0.0147], ["N", 0.3288, 0.4955, 0.0134], ["N", 0.4989, 0.8326, 0.0115], ["N", 0.4983, 0.3344, 0.0118], ["N", 0.6659, 0.6655, 0.0154], ["N", 0.8352, 0.0026, 0.0149], ["N", 0.6631, 0.1665, 0.0145], ["N", 0.8313, 0.4998, 0.0142], ["N", 0.0002, 0.8299, 0.014], ["N", 0.9976, 0.3361, 0.0124], ["Ga", 0.1669, 0.6672, 0.0563], ["Ga", 0.3328, 0.9998, 0.0569], ["Ga", 0.1672, 0.1669, 0.057], ["Ga", 0.3331, 0.4995, 0.0562], ["Ga", 0.4995, 0.8333, 0.0557], ["Ga", 0.5003, 0.3339, 0.0555], ["Ga", 0.6665, 0.666, 0.0572], ["Ga", 0.8336, 0.0004, 0.0573], ["Ga", 0.6658, 0.167, 0.0566], ["Ga", 0.8329, 0.4995, 0.0566], ["Ga", 0.0006, 0.8324, 0.0568], ["Ga", 1.0, 0.3341, 0.0561], ["N", 0.0, 0.5, 0.0707], ["N", 0.1667, 0.8333, 0.0707], ["N", 0.0, 0.0, 0.0707], ["N", 0.1667, 0.3333, 0.0707], ["N", 0.3333, 0.6667, 0.0707], ["N", 0.3333, 0.1667, 0.0707], ["N", 0.5, 0.5, 0.0707], ["N", 0.6667, 0.8333, 0.0707], ["N", 0.5, 0.0, 0.0707], ["N", 0.6667, 0.3333, 0.0707], ["N", 0.8333, 0.6667, 0.0707], ["N", 0.8333, 0.1667, 0.0707], ["Ga", 0.0, 0.5, 0.1134], ["Ga", 0.1667, 0.8333, 0.1134], ["Ga", 0.0, 0.0, 0.1134], ["Ga", 0.1667, 0.3333, 0.1134], ["Ga", 0.3333, 0.6667, 0.1134], ["Ga", 0.3333, 0.1667, 0.1134], ["Ga", 0.5, 0.5, 0.1134], ["Ga", 0.6667, 0.8333, 0.1134], ["Ga", 0.5, 0.0, 0.1134], ["Ga", 0.6667, 0.3333, 0.1134], ["Ga", 0.8333, 0.6667, 0.1134], ["Ga", 0.8333, 0.1667, 0.1134], ["N", 0.1667, 0.6667, 0.1273], ["N", 0.3333, 1.0, 0.1273], ["N", 0.1667, 0.1667, 0.1273], ["N", 0.3333, 0.5, 0.1273], ["N", 0.5, 0.8333, 0.1273], ["N", 0.5, 0.3333, 0.1273], ["N", 0.6667, 0.6667, 0.1273], ["N", 0.8333, 1.0, 0.1273], ["N", 0.6667, 0.1667, 0.1273], ["N", 0.8333, 0.5, 0.1273], ["N", 0.0, 0.8333, 0.1273], ["N", 1.0, 0.3333, 0.1273], ["Ga", 0.1667, 0.6667, 0.1701], ["Ga", 0.3333, 1.0, 0.1701], ["Ga", 0.1667, 0.1667, 0.1701], ["Ga", 0.3333, 0.5, 0.1701], ["Ga", 0.5, 0.8333, 0.1701], ["Ga", 0.5, 0.3333, 0.1701], ["Ga", 0.6667, 0.6667, 0.1701], ["Ga", 0.8333, 1.0, 0.1701], ["Ga", 0.6667, 0.1667, 0.1701], ["Ga", 0.8333, 0.5, 0.1701], ["Ga", 0.0, 0.8333, 0.1701], ["Ga", 1.0, 0.3333, 0.1701], ["N", 0.0, 0.5, 0.184], ["N", 0.1667, 0.8333, 0.184], ["N", 0.0, 0.0, 0.184], ["N", 0.1667, 0.3333, 0.184], ["N", 0.3333, 0.6667, 0.184], ["N", 0.3333, 0.1667, 0.184], ["N", 0.5, 0.5, 0.184], ["N", 0.6667, 0.8333, 0.184], ["N", 0.5, 0.0, 0.184], ["N", 0.6667, 0.3333, 0.184], ["N", 0.8333, 0.6667, 0.184], ["N", 0.8333, 0.1667, 0.184], ["Ga", 0.0, 0.5, 0.2267], ["Ga", 0.1667, 0.8333, 0.2267], ["Ga", 0.0, 0.0, 0.2267], ["Ga", 0.1667, 0.3333, 0.2267], ["Ga", 0.3333, 0.6667, 0.2267], ["Ga", 0.3333, 0.1667, 0.2267], ["Ga", 0.5, 0.5, 0.2267], ["Ga", 0.6667, 0.8333, 0.2267], ["Ga", 0.5, 0.0, 0.2267], ["Ga", 0.6667, 0.3333, 0.2267], ["Ga", 0.8333, 0.6667, 0.2267], ["Ga", 0.8333, 0.1667, 0.2267], ["N", 0.1667, 0.6667, 0.2407], ["N", 0.3333, 1.0, 0.2407], ["N", 0.1667, 0.1667, 0.2407], ["N", 0.3333, 0.5, 0.2407], ["N", 0.5, 0.8333, 0.2407], ["N", 0.5, 0.3333, 0.2407], ["N", 0.6667, 0.6667, 0.2407], ["N", 0.8333, 1.0, 0.2407], ["N", 0.6667, 0.1667, 0.2407], ["N", 0.8333, 0.5, 0.2407], ["N", 0.0, 0.8333, 0.2407], ["N", 1.0, 0.3333, 0.2407], ["H", 0.3333, 1.0, 0.263], ["H", 0.1667, 0.1667, 0.263], ["H", 0.3333, 0.5, 0.263], ["H", 0.5, 0.8333, 0.263], ["H", 0.6667, 0.6667, 0.263], ["H", 0.6667, 0.1667, 0.263], ["H", 0.8333, 0.5, 0.263], ["H", 0.0, 0.8333, 0.263], ["H", 1.0, 0.3333, 0.263], ["O", 0.7052, 0.4952, 0.8463], ["O", 0.0111, 0.4663, 0.6521], ["Ti", 0.0965, 0.8126, 0.7767], ["O", 0.5678, 0.492, 0.7508], ["N", 0.8273, 0.6999, 0.6569], ["Ti", 0.6719, 0.3321, 0.8254], ["Ti", 0.1065, 0.2243, 0.853], ["O", 0.2843, 0.6167, 0.9592], ["O", 0.0121, 0.0322, 0.863], ["O", 0.4584, 0.6412, 0.7435], ["Ti", 0.8622, 0.8226, 0.9394], ["N", 0.1046, 0.8189, 0.7345], ["O", 0.6083, 0.6053, 0.7994], ["O", 0.1997, 0.7816, 0.8043], ["Ti", 0.1144, 0.4393, 0.6799], ["Ti", 0.6123, 0.0471, 0.9368], ["Al", 0.6598, 0.0974, 0.8775], ["Ti", 0.3569, 0.8633, 0.6719], ["O", 0.0547, 0.4017, 0.922], ["O", 0.3643, 0.9722, 0.708], ["O", 0.3044, 0.5099, 0.6953], ["O", 0.2582, 0.6892, 0.7582], ["O", 0.7177, 0.7863, 0.9115], ["O", 0.2916, 0.1363, 0.9598], ["O", 0.8564, 0.4964, 0.6937], ["O", 0.4655, 0.5619, 0.8501], ["Ti", 0.4819, 0.642, 0.6729], ["O", 0.2037, 0.3795, 0.8747], ["Ti", 0.5494, 0.7036, 0.9355], ["O", 0.9645, 0.2971, 0.6982], ["O", 0.4885, 0.9686, 0.8241], ["O", 0.4787, 0.7513, 0.7936], ["Ti", 0.7546, 0.6436, 0.7649], ["O", 0.9733, 0.5378, 0.7554], ["Ti", 0.5252, 0.3214, 0.7665], ["N", 0.646, 0.6929, 0.6967], ["O", 0.2279, 0.8784, 0.9], ["O", 0.7004, 0.3585, 0.9592], ["O", 0.6459, 0.8192, 0.6504], ["O", 0.024, 0.6708, 0.8595], ["O", 0.5165, 0.517, 0.6537], ["Ti", 0.9045, 0.1869, 0.7953], ["O", 0.4119, 0.1761, 0.7387], ["Ti", 0.2069, 0.1802, 0.7901], ["Ti", 0.7254, 0.5664, 0.6823], ["Ti", 0.8252, 0.9011, 0.8777], ["O", 0.915, 0.7393, 0.7868], ["O", 0.7219, 0.9795, 0.8693], ["O", 0.7369, 0.8321, 0.9638], ["O", 0.7559, 0.0223, 0.8], ["Ti", 0.3217, 0.998, 0.9362], ["O", 0.2927, 0.6768, 0.8435], ["O", 0.6683, 0.2207, 0.853], ["Ti", 0.803, 0.3186, 0.6732], ["Ti", 0.9887, 0.6284, 0.7217], ["O", 0.7201, 0.4526, 0.7846], ["O", 0.2717, 0.5025, 0.7933], ["O", 0.4875, 0.9923, 0.6506], ["O", 0.0134, 0.9721, 0.9612], ["Ti", 0.9265, 0.2215, 0.9299], ["O", 0.149, 0.3078, 0.6544], ["N", 0.4806, 0.0529, 0.9601], ["O", 0.7774, 0.1824, 0.9076], ["O", 0.6448, 0.9889, 0.741], ["Ti", 0.1379, 0.1386, 0.6698], ["Ti", 0.5217, 0.0786, 0.7345], ["Al", 0.6276, 0.5997, 0.8374], ["Ti", 0.1365, 0.9652, 0.8815], ["O", 0.5427, 0.8617, 0.9425], ["O", 0.9891, 0.2484, 0.8312], ["N", 0.4545, 0.0006, 0.7711], ["O", 0.9674, 0.995, 0.6537], ["O", 0.7702, 0.7462, 0.8545], ["O", 0.8398, 0.6652, 0.9592], ["O", 0.6911, 0.1695, 0.701], ["Ti", 0.2107, 0.7658, 0.8651], ["O", 0.7289, 0.7928, 0.7556], ["O", 0.5166, 0.0341, 0.9028], ["O", 0.9968, 0.5457, 0.9587], ["O", 0.2007, 0.8285, 0.6533], ["O", 0.228, 0.2118, 0.8288], ["O", 0.234, 0.9466, 0.8486], ["Ti", 0.3345, 0.5646, 0.8723], ["O", 0.4521, 0.7885, 0.7021], ["N", 0.9538, 0.8265, 0.8985], ["O", 0.1522, 0.0894, 0.707], ["O", 0.0422, 0.1581, 0.7796], ["Ti", 0.3712, 0.0263, 0.8077], ["O", 0.2281, 0.1077, 0.9078], ["Ti", 0.4472, 0.543, 0.7771], ["O", 0.8191, 0.6376, 0.7273], ["Ti", 0.1361, 0.1341, 0.941], ["O", 0.5149, 0.5653, 0.9609], ["O", 0.3539, 0.3381, 0.7741], ["O", 0.8756, 0.2357, 0.7546], ["Ti", 0.8109, 0.1271, 0.7192], ["O", 0.8213, 0.3104, 0.8036], ["O", 0.6844, 0.3717, 0.6543], ["Ti", 0.2327, 0.0114, 0.7298], ["Ti", 0.309, 0.6494, 0.7243], ["O", 0.9718, 0.0937, 0.9166], ["O", 0.2027, 0.8523, 0.9583], ["O", 0.8277, 0.5331, 0.9065], ["Ti", 0.2906, 0.672, 0.7996], ["O", 0.4358, 0.6147, 0.9054], ["O", 0.8052, 0.9688, 0.7023], ["O", 0.8005, 0.1405, 0.961], ["O", 0.6536, 0.2695, 0.7471], ["Al", 0.7952, 0.8525, 0.6715], ["Ti", 0.1516, 0.5807, 0.9332], ["Ti", 0.8212, 0.3729, 0.7668], ["O", 0.219, 0.6491, 0.8959], ["Al", 0.8294, 0.5093, 0.9442], ["O", 0.1219, 0.2684, 0.9603], ["Ti", 0.8653, 0.6467, 0.8764], ["Ti", 0.6333, 0.8069, 0.7263], ["N", 0.4918, 0.2252, 0.8061], ["Ti", 0.5685, 0.9431, 0.7918], ["O", 0.3553, 0.6921, 0.6516], ["O", 0.806, 0.1998, 0.648], ["O", 0.2734, 0.1376, 0.6507], ["O", 0.1374, 0.6003, 0.7033], ["N", 0.2072, 0.0139, 0.7777]]}, "structure_after_r2scan": {"lattice_angstrom": [[9.567, 5.524, 0.0], [-9.567, 5.524, 0.0], [0.0, 0.0, 45.818]], "sites_fractional": [["Ga", 0.004, 0.4987, 0.6124], ["Ga", 0.172, 0.8348, 0.6141], ["Ga", 0.9967, 0.9982, 0.6116], ["Ga", 0.1665, 0.3325, 0.6122], ["Ga", 0.3365, 0.6707, 0.6117], ["Ga", 0.3308, 0.164, 0.6116], ["Ga", 0.5034, 0.5016, 0.6122], ["Ga", 0.6636, 0.8325, 0.6107], ["Ga", 0.5026, 0.0026, 0.6105], ["Ga", 0.6692, 0.3372, 0.6138], ["Ga", 0.8373, 0.6712, 0.6155], ["Ga", 0.8327, 0.1687, 0.6102], ["N", 0.1677, 0.6668, 0.5987], ["N", 0.3338, 0.0007, 0.5979], ["N", 0.1639, 0.1657, 0.598], ["N", 0.3344, 0.5002, 0.5991], ["N", 0.5006, 0.8352, 0.5968], ["N", 0.5, 0.3326, 0.5996], ["N", 0.6705, 0.6668, 0.5981], ["N", 0.8321, 0.0004, 0.598], ["N", 0.6659, 0.1716, 0.5976], ["N", 0.8378, 0.5044, 0.5999], ["N", 0.0044, 0.8347, 0.5997], ["N", 0.0031, 0.3337, 0.5974], ["Ga", 0.1667, 0.6669, 0.556], ["Ga", 0.3329, 0.9996, 0.5557], ["Ga", 0.166, 0.1666, 0.5556], ["Ga", 0.3334, 0.5, 0.556], ["Ga", 0.5001, 0.8335, 0.555], ["Ga", 0.5004, 0.3332, 0.5562], ["Ga", 0.6679, 0.6665, 0.5559], ["Ga", 0.8332, 0.0, 0.5554], ["Ga", 0.6661, 0.1677, 0.5554], ["Ga", 0.8341, 0.5012, 0.5567], ["Ga", 0.0006, 0.8328, 0.5565], ["Ga", 0.0009, 0.3338, 0.5553], ["N", 0.0, 0.5, 0.5417], ["N", 0.1667, 0.8333, 0.5417], ["N", 0.0, 0.0, 0.5417], ["N", 0.1667, 0.3333, 0.5417], ["N", 0.3333, 0.6667, 0.5417], ["N", 0.3333, 0.1667, 0.5417], ["N", 0.5, 0.5, 0.5417], ["N", 0.6667, 0.8333, 0.5417], ["N", 0.5, 0.0, 0.5417], ["N", 0.6667, 0.3333, 0.5417], ["N", 0.8333, 0.6667, 0.5417], ["N", 0.8333, 0.1667, 0.5417], ["Ga", 0.0, 0.5, 0.499], ["Ga", 0.1667, 0.8333, 0.499], ["Ga", 0.0, 0.0, 0.499], ["Ga", 0.1667, 0.3333, 0.499], ["Ga", 0.3333, 0.6667, 0.499], ["Ga", 0.3333, 0.1667, 0.499], ["Ga", 0.5, 0.5, 0.499], ["Ga", 0.6667, 0.8333, 0.499], ["Ga", 0.5, 0.0, 0.499], ["Ga", 0.6667, 0.3333, 0.499], ["Ga", 0.8333, 0.6667, 0.499], ["Ga", 0.8333, 0.1667, 0.499], ["N", 0.1667, 0.6667, 0.485], ["N", 0.3333, 1.0, 0.485], ["N", 0.1667, 0.1667, 0.485], ["N", 0.3333, 0.5, 0.485], ["N", 0.5, 0.8333, 0.485], ["N", 0.5, 0.3333, 0.485], ["N", 0.6667, 0.6667, 0.485], ["N", 0.8333, 1.0, 0.485], ["N", 0.6667, 0.1667, 0.485], ["N", 0.8333, 0.5, 0.485], ["N", 0.0, 0.8333, 0.485], ["N", 1.0, 0.3333, 0.485], ["Ga", 0.1667, 0.6667, 0.4423], ["Ga", 0.3333, 1.0, 0.4423], ["Ga", 0.1667, 0.1667, 0.4423], ["Ga", 0.3333, 0.5, 0.4423], ["Ga", 0.5, 0.8333, 0.4423], ["Ga", 0.5, 0.3333, 0.4423], ["Ga", 0.6667, 0.6667, 0.4423], ["Ga", 0.8333, 1.0, 0.4423], ["Ga", 0.6667, 0.1667, 0.4423], ["Ga", 0.8333, 0.5, 0.4423], ["Ga", 0.0, 0.8333, 0.4423], ["Ga", 1.0, 0.3333, 0.4423], ["N", 0.0, 0.5, 0.4283], ["N", 0.1667, 0.8333, 0.4283], ["N", 0.0, 0.0, 0.4283], ["N", 0.1667, 0.3333, 0.4283], ["N", 0.3333, 0.6667, 0.4283], ["N", 0.3333, 0.1667, 0.4283], ["N", 0.5, 0.5, 0.4283], ["N", 0.6667, 0.8333, 0.4283], ["N", 0.5, 0.0, 0.4283], ["N", 0.6667, 0.3333, 0.4283], ["N", 0.8333, 0.6667, 0.4283], ["N", 0.8333, 0.1667, 0.4283], ["Ga", 0.0, 0.5, 0.3856], ["Ga", 0.1667, 0.8333, 0.3856], ["Ga", 0.0, 0.0, 0.3856], ["Ga", 0.1667, 0.3333, 0.3856], ["Ga", 0.3333, 0.6667, 0.3856], ["Ga", 0.3333, 0.1667, 0.3856], ["Ga", 0.5, 0.5, 0.3856], ["Ga", 0.6667, 0.8333, 0.3856], ["Ga", 0.5, 0.0, 0.3856], ["Ga", 0.6667, 0.3333, 0.3856], ["Ga", 0.8333, 0.6667, 0.3856], ["Ga", 0.8333, 0.1667, 0.3856], ["N", 0.1667, 0.6667, 0.3717], ["N", 0.3333, 1.0, 0.3717], ["N", 0.1667, 0.1667, 0.3717], ["N", 0.3333, 0.5, 0.3717], ["N", 0.5, 0.8333, 0.3717], ["N", 0.5, 0.3333, 0.3717], ["N", 0.6667, 0.6667, 0.3717], ["N", 0.8333, 1.0, 0.3717], ["N", 0.6667, 0.1667, 0.3717], ["N", 0.8333, 0.5, 0.3717], ["N", 0.0, 0.8333, 0.3717], ["N", 1.0, 0.3333, 0.3717], ["H", 0.3333, 1.0, 0.3494], ["H", 0.1667, 0.1667, 0.3494], ["H", 0.3333, 0.5, 0.3494], ["H", 0.5, 0.8333, 0.3494], ["H", 0.6667, 0.6667, 0.3494], ["H", 0.6667, 0.1667, 0.3494], ["H", 0.8333, 0.5, 0.3494], ["H", 0.0, 0.8333, 0.3494], ["H", 1.0, 0.3333, 0.3494], ["Ga", 0.9995, 0.5053, 0.9994], ["Ga", 0.1681, 0.8342, 0.0009], ["Ga", 0.9998, 0.9969, 0.0027], ["Ga", 0.1624, 0.3284, 0.0], ["Ga", 0.3291, 0.6608, 0.9986], ["Ga", 0.3313, 0.1642, 0.0013], ["Ga", 0.5009, 0.5043, 0.9988], ["Ga", 0.6721, 0.8324, 0.0005], ["Ga", 0.4959, 0.0033, 0.9981], ["Ga", 0.6667, 0.3326, 0.9983], ["Ga", 0.8309, 0.6652, 0.0013], ["Ga", 0.8274, 0.1637, 0.0004], ["N", 0.1674, 0.6668, 0.014], ["N", 0.3327, 0.9998, 0.0154], ["N", 0.1649, 0.1651, 0.0152], ["N", 0.3295, 0.4953, 0.0135], ["N", 0.4998, 0.8323, 0.0111], ["N", 0.4993, 0.3348, 0.0124], ["N", 0.6667, 0.6651, 0.0154], ["N", 0.835, 0.0019, 0.0147], ["N", 0.6633, 0.1657, 0.0141], ["N", 0.8332, 0.5004, 0.0144], ["N", 0.9992, 0.8299, 0.0147], ["N", 0.9969, 0.3348, 0.0123], ["Ga", 0.1668, 0.6665, 0.0565], ["Ga", 0.3338, 0.0001, 0.0571], ["Ga", 0.1669, 0.1669, 0.0573], ["Ga", 0.3331, 0.4994, 0.0561], ["Ga", 0.4996, 0.8335, 0.0553], ["Ga", 0.5006, 0.3342, 0.0557], ["Ga", 0.6667, 0.6661, 0.0571], ["Ga", 0.8334, 0.0004, 0.0571], ["Ga", 0.6657, 0.1667, 0.0563], ["Ga", 0.8333, 0.4998, 0.0565], ["Ga", 1.0, 0.8323, 0.0571], ["Ga", 0.9996, 0.3339, 0.0559], ["N", 0.0, 0.5, 0.0707], ["N", 0.1667, 0.8333, 0.0707], ["N", 0.0, 0.0, 0.0707], ["N", 0.1667, 0.3333, 0.0707], ["N", 0.3333, 0.6667, 0.0707], ["N", 0.3333, 0.1667, 0.0707], ["N", 0.5, 0.5, 0.0707], ["N", 0.6667, 0.8333, 0.0707], ["N", 0.5, 0.0, 0.0707], ["N", 0.6667, 0.3333, 0.0707], ["N", 0.8333, 0.6667, 0.0707], ["N", 0.8333, 0.1667, 0.0707], ["Ga", 0.0, 0.5, 0.1134], ["Ga", 0.1667, 0.8333, 0.1134], ["Ga", 0.0, 0.0, 0.1134], ["Ga", 0.1667, 0.3333, 0.1134], ["Ga", 0.3333, 0.6667, 0.1134], ["Ga", 0.3333, 0.1667, 0.1134], ["Ga", 0.5, 0.5, 0.1134], ["Ga", 0.6667, 0.8333, 0.1134], ["Ga", 0.5, 0.0, 0.1134], ["Ga", 0.6667, 0.3333, 0.1134], ["Ga", 0.8333, 0.6667, 0.1134], ["Ga", 0.8333, 0.1667, 0.1134], ["N", 0.1667, 0.6667, 0.1273], ["N", 0.3333, 1.0, 0.1273], ["N", 0.1667, 0.1667, 0.1273], ["N", 0.3333, 0.5, 0.1273], ["N", 0.5, 0.8333, 0.1273], ["N", 0.5, 0.3333, 0.1273], ["N", 0.6667, 0.6667, 0.1273], ["N", 0.8333, 1.0, 0.1273], ["N", 0.6667, 0.1667, 0.1273], ["N", 0.8333, 0.5, 0.1273], ["N", 0.0, 0.8333, 0.1273], ["N", 1.0, 0.3333, 0.1273], ["Ga", 0.1667, 0.6667, 0.1701], ["Ga", 0.3333, 1.0, 0.1701], ["Ga", 0.1667, 0.1667, 0.1701], ["Ga", 0.3333, 0.5, 0.1701], ["Ga", 0.5, 0.8333, 0.1701], ["Ga", 0.5, 0.3333, 0.1701], ["Ga", 0.6667, 0.6667, 0.1701], ["Ga", 0.8333, 1.0, 0.1701], ["Ga", 0.6667, 0.1667, 0.1701], ["Ga", 0.8333, 0.5, 0.1701], ["Ga", 0.0, 0.8333, 0.1701], ["Ga", 1.0, 0.3333, 0.1701], ["N", 0.0, 0.5, 0.184], ["N", 0.1667, 0.8333, 0.184], ["N", 0.0, 0.0, 0.184], ["N", 0.1667, 0.3333, 0.184], ["N", 0.3333, 0.6667, 0.184], ["N", 0.3333, 0.1667, 0.184], ["N", 0.5, 0.5, 0.184], ["N", 0.6667, 0.8333, 0.184], ["N", 0.5, 0.0, 0.184], ["N", 0.6667, 0.3333, 0.184], ["N", 0.8333, 0.6667, 0.184], ["N", 0.8333, 0.1667, 0.184], ["Ga", 0.0, 0.5, 0.2267], ["Ga", 0.1667, 0.8333, 0.2267], ["Ga", 0.0, 0.0, 0.2267], ["Ga", 0.1667, 0.3333, 0.2267], ["Ga", 0.3333, 0.6667, 0.2267], ["Ga", 0.3333, 0.1667, 0.2267], ["Ga", 0.5, 0.5, 0.2267], ["Ga", 0.6667, 0.8333, 0.2267], ["Ga", 0.5, 0.0, 0.2267], ["Ga", 0.6667, 0.3333, 0.2267], ["Ga", 0.8333, 0.6667, 0.2267], ["Ga", 0.8333, 0.1667, 0.2267], ["N", 0.1667, 0.6667, 0.2407], ["N", 0.3333, 1.0, 0.2407], ["N", 0.1667, 0.1667, 0.2407], ["N", 0.3333, 0.5, 0.2407], ["N", 0.5, 0.8333, 0.2407], ["N", 0.5, 0.3333, 0.2407], ["N", 0.6667, 0.6667, 0.2407], ["N", 0.8333, 1.0, 0.2407], ["N", 0.6667, 0.1667, 0.2407], ["N", 0.8333, 0.5, 0.2407], ["N", 0.0, 0.8333, 0.2407], ["N", 1.0, 0.3333, 0.2407], ["H", 0.3333, 1.0, 0.263], ["H", 0.1667, 0.1667, 0.263], ["H", 0.3333, 0.5, 0.263], ["H", 0.5, 0.8333, 0.263], ["H", 0.6667, 0.6667, 0.263], ["H", 0.6667, 0.1667, 0.263], ["H", 0.8333, 0.5, 0.263], ["H", 0.0, 0.8333, 0.263], ["H", 1.0, 0.3333, 0.263], ["O", 0.7189, 0.4948, 0.8456], ["O", 0.0173, 0.4671, 0.6523], ["Ti", 0.1222, 0.821, 0.774], ["O", 0.5922, 0.5024, 0.7496], ["N", 0.8397, 0.7021, 0.6571], ["Ti", 0.6951, 0.3366, 0.824], ["Ti", 0.128, 0.2174, 0.852], ["O", 0.2799, 0.6108, 0.9597], ["O", 0.0328, 0.0301, 0.8643], ["O", 0.477, 0.6483, 0.7428], ["Ti", 0.8709, 0.8237, 0.9396], ["N", 0.1265, 0.8287, 0.7318], ["O", 0.6332, 0.6127, 0.7986], ["O", 0.2402, 0.8112, 0.8017], ["Ti", 0.1306, 0.4455, 0.6796], ["Ti", 0.611, 0.0345, 0.934], ["Al", 0.6812, 0.0977, 0.8753], ["Ti", 0.365, 0.862, 0.6715], ["O", 0.0607, 0.3971, 0.9213], ["O", 0.3838, 0.9827, 0.7058], ["O", 0.316, 0.5118, 0.696], ["O", 0.271, 0.6886, 0.7584], ["O", 0.7303, 0.7954, 0.9112], ["O", 0.292, 0.1353, 0.9617], ["O", 0.8687, 0.4951, 0.6945], ["O", 0.4804, 0.563, 0.848], ["Ti", 0.4953, 0.6458, 0.6727], ["O", 0.2255, 0.3704, 0.8743], ["Ti", 0.5602, 0.701, 0.935], ["O", 0.9851, 0.3022, 0.6982], ["O", 0.5176, 0.9764, 0.8201], ["O", 0.5027, 0.7566, 0.7928], ["Ti", 0.7767, 0.6521, 0.764], ["O", 0.9935, 0.5527, 0.7543], ["Ti", 0.5513, 0.3306, 0.7656], ["N", 0.6582, 0.6951, 0.6964], ["O", 0.2321, 0.8617, 0.9045], ["O", 0.6989, 0.3583, 0.9599], ["O", 0.6569, 0.8216, 0.6505], ["O", 0.0303, 0.6508, 0.8621], ["O", 0.5142, 0.5164, 0.6527], ["Ti", 0.9313, 0.1968, 0.7948], ["O", 0.4386, 0.1874, 0.7359], ["Ti", 0.2286, 0.1864, 0.7879], ["Ti", 0.745, 0.5742, 0.684], ["Ti", 0.8414, 0.9007, 0.8777], ["O", 0.9421, 0.7494, 0.7845], ["O", 0.7486, 0.986, 0.867], ["O", 0.7397, 0.827, 0.9638], ["O", 0.7845, 0.0303, 0.7987], ["Ti", 0.3104, 0.9873, 0.9385], ["O", 0.302, 0.6754, 0.8429], ["O", 0.6891, 0.223, 0.8513], ["Ti", 0.8184, 0.3232, 0.6723], ["Ti", 0.0083, 0.6379, 0.72], ["O", 0.7451, 0.4626, 0.7835], ["O", 0.296, 0.5115, 0.7929], ["O", 0.4969, 0.9903, 0.6504], ["O", 0.0155, 0.9736, 0.9619], ["Ti", 0.9307, 0.2184, 0.93], ["O", 0.1619, 0.3139, 0.6538], ["N", 0.4807, 0.0438, 0.958], ["O", 0.7855, 0.1813, 0.9069], ["O", 0.6718, 0.9953, 0.7411], ["Ti", 0.1488, 0.1442, 0.6692], ["Ti", 0.5457, 0.0953, 0.7303], ["Al", 0.6445, 0.6016, 0.8366], ["Ti", 0.141, 0.9506, 0.8841], ["O", 0.5405, 0.8502, 0.9425], ["O", 0.0101, 0.2473, 0.8313], ["N", 0.4834, 0.0063, 0.7672], ["O", 0.9787, 0.9983, 0.6533], ["O", 0.7849, 0.7436, 0.8549], ["O", 0.8443, 0.6636, 0.9594], ["O", 0.7098, 0.1716, 0.7009], ["Ti", 0.2192, 0.7557, 0.8675], ["O", 0.7461, 0.7987, 0.7553], ["O", 0.5328, 0.0158, 0.8984], ["O", 0.9961, 0.5374, 0.9583], ["O", 0.2086, 0.8307, 0.6533], ["O", 0.2449, 0.1996, 0.827], ["O", 0.2308, 0.9221, 0.8531], ["Ti", 0.3491, 0.5588, 0.8715], ["O", 0.4673, 0.7941, 0.7021], ["N", 0.9603, 0.8163, 0.9], ["O", 0.1671, 0.1024, 0.7066], ["O", 0.0678, 0.1717, 0.777], ["Ti", 0.403, 0.0285, 0.8008], ["O", 0.2351, 0.0943, 0.9104], ["Ti", 0.4706, 0.5515, 0.7766], ["O", 0.8402, 0.6523, 0.7248], ["Ti", 0.1418, 0.1354, 0.9415], ["O", 0.5164, 0.5621, 0.961], ["O", 0.3801, 0.3472, 0.7741], ["O", 0.898, 0.2449, 0.7538], ["Ti", 0.8329, 0.1309, 0.719], ["O", 0.8489, 0.321, 0.8026], ["O", 0.6964, 0.3717, 0.6543], ["Ti", 0.2522, 0.0221, 0.7275], ["Ti", 0.3245, 0.6535, 0.7243], ["O", 0.9804, 0.0928, 0.9168], ["O", 0.192, 0.8482, 0.9611], ["O", 0.8254, 0.5238, 0.9067], ["Ti", 0.3162, 0.6821, 0.7998], ["O", 0.4528, 0.6075, 0.904], ["O", 0.823, 0.9713, 0.7017], ["O", 0.7995, 0.1345, 0.9604], ["O", 0.6782, 0.2799, 0.7461], ["Al", 0.8083, 0.8549, 0.6711], ["Ti", 0.1537, 0.5755, 0.9328], ["Ti", 0.8463, 0.3828, 0.7656], ["O", 0.237, 0.6384, 0.8961], ["Al", 0.8296, 0.5058, 0.9444], ["O", 0.1236, 0.2675, 0.9609], ["Ti", 0.8722, 0.6367, 0.8765], ["Ti", 0.6493, 0.8125, 0.7261], ["N", 0.5206, 0.2329, 0.8034], ["Ti", 0.5995, 0.9486, 0.7885], ["O", 0.3605, 0.6898, 0.6518], ["O", 0.8182, 0.1977, 0.6485], ["O", 0.2851, 0.1417, 0.6509], ["O", 0.1556, 0.6094, 0.7022], ["N", 0.2307, 0.0229, 0.7734]]}, "definitions": "The barrier for holes is the channel's valence edge less the insulator's, and that for electrons is the insulator's conduction edge less the channel's. By our own rule, the glass's valence edge passes over one filled level for every 20 anions, which in oxides usually puts it 0.2 to 0.7 eV under the highest, and with nitrogen can put it further. Its conduction edge passes over up to as many empty levels that are spread over fewer than ten atoms.", "run_times": ["r²SCAN and HSE06 on the channel's crystal (4 atoms): 11 s on 16 vCPUs (Intel Xeon).", "melt, quench and vibrations of the glass with PET-MAD, 6 runs (108 atoms): 2,006 to 2,192 s each on 4 vCPUs (AMD EPYC).", "r²SCAN relaxation of the glass in the DFT code, 6 runs (108 atoms): 226 to 893 s each on 16 vCPUs (AMD EPYC, Intel Xeon).", "levels of the glass in the DFT code, once with HSE06 and twice with dielectric-dependent PBE0, 6 runs (108 atoms): 317 to 508 s each on 16 vCPUs (AMD EPYC).", "melt and quench of the insulator on the channel with PET-MAD, 10 runs (291 atoms): 757 to 1,896 s each on 16 vCPUs (AMD EPYC, Intel Xeon).", "r²SCAN relaxation of the stack in the DFT code, 10 runs (381 atoms): 476 to 1,617 s each on 16 vCPUs (Intel Xeon)."]}